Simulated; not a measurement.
{"formula": "AgCuGa2Se4", "space_group": "I-4", "property": "point defect", "of": {"defect": "Si on Ga's site", "site": ["Ga", "2b", 0, 0, 0.5]}, "method": {"name": "HSE06 supercell at one k-point, with the atoms held where r²SCAN left them after a search in PBEsol, and corrected for its size", "program": "VASP 6.6.1, with our DFT code for the band gap and the permittivities, and pydefect 0.10.1 for the correction"}, "notes": ["Only the nearest neighbours are listed, so longer bonds may be left out.", "A shallow level's depth isn't the hybrid's own, since the model takes its mass and permittivity from the study in r²SCAN.", "The remaining notes are on the crystal's structure and ground state.", "r²SCAN puts Cu's and Ag's filled d levels too high, so such a compound's gap is typically 0.6 to 1.1 eV too narrow, and can close."], "values": {"host_band_gap_eV": 1.31, "stable_charges": [1, 0], "transition_levels": [{"charges": "+1/0", "above_valence_band_eV": 1.3, "below_conduction_band_eV": 0.01, "kind": "shallow donor"}]}, "structure": {"cell": {"a": 5.785, "c": 11.144}, "sites": [["Ag", "2a", 0, 0, 0], ["Cu", "2c", 0, 0.5, 0.25], ["Ga", "2b", 0, 0, 0.5], ["Ga", "2d", 0, 0.5, 0.75], ["Se", "8g", 0.2352, 0.2361, 0.3682]], "relaxed_in": "r²SCAN", "starting_structure": "a calculated one from the Materials Project"}, "ground_state": {"method": "r²SCAN", "program": "our DFT code", "energy_above_hull_meV_per_atom": 11, "magnetic_order": "none"}, "notes_on_the_results": {"notes": ["Charges from +1 to −1 were calculated, in a supercell of 48 atoms whose images lie 10.7 Å apart. There, at one mean-value k-point, away from Γ, VASP relaxed 14 defect structures with PBEsol, and then, with r²SCAN, the best at each charge that the defect held. A relaxation stops, often at its first step in the second functional, once it is predicted to gain under 4 meV more in the first or 8 meV in the second, and that gain is counted. One that runs out of steps may have up to 50 meV left. The size correction (after Kumagai and Oba) uses a static permittivity of 11.4 to 11.9 by axis. Of two sites it is on the one that is lowest at a charge of +1, by 0.11 eV in PBEsol. Its other charges were started only there, and on another site its levels may differ.", "VASP then ran HSE06 on two of the defect's structures and on the perfect cell, with the atoms held. Those are the states that were stable in r²SCAN or might become so, and the hybrid hasn't tested any other charge. The valence-band top is the perfect cell's highest level, moved by r²SCAN's step from its k-point to the true top, and the gap of 1.3 eV is HSE06's by our DFT code.", "As the Fermi level rises through the gap, the defect's charge goes from +1 to 0. (+1/0) is shallow: no deeper state of its electron was found, and a hydrogen-like model with a calculated band mass of 0.11 free-electron masses binds it by roughly 0.011 eV. No negative state was found to be stable in the gap.", "Counting from the valence-band top, the study from r²SCAN's energies, in the same gap, has (+1/0) shallow, about 0.011 eV from the conduction-band bottom by a hydrogen-like model.", "At a charge of +1, it has 4 Se at 2.32 Å, where Ga had 4 Se at 2.42 Å."], "on_the_method": {"known_error": "Twenty donors' levels were 0.13 eV from measured ones on average, but the eight deeper than 0.1 eV were 0.3 off and the worst 1.2."}}, "run_times": {"this_property": ["Our DFT code, r²SCAN single point (8 atoms, 4×4×4 k-mesh): 13 s on 4 vCPUs (Intel Xeon).", "Our DFT code, HSE06 single point with band energies (8 atoms, 75 k-points, bands at 1 k-point): 63 s on 16 vCPUs (Intel Xeon).", "Our DFT code, r²SCAN single point with band energies (8 atoms, 5×5×5 k-mesh, bands at 4 k-points): 13 s on 4 vCPUs (Intel Xeon).", "Our DFT code, r²SCAN DFPT Γ-point phonons, permittivity and Born charges with their ground state (8 atoms, 200 k-points, further k-points of its own for the field's response): 2.5 min on 16 vCPUs (AMD EPYC).", "pydefect, finite-size charge corrections, 18 runs: 2 to 4 s each on 4 vCPUs, summing to 44 s.", "Its runs, timed or not, include those on the perfect crystal, and the semilocal search for the defect's structures."]}}